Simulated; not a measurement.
{"material": "amorphous TaYO₄ on 4H-SiC", "family": "amorphous insulators on GaN and silicon carbide", "design": {"channel": "4H-SiC", "host": "Y", "guest": "Ta", "share": 0.5, "nitrogen": 0}, "what": "one cell of amorphous TaYO₄", "formula": "Ta16Y16O64", "method": "Quenched from the melt with the learned potential PET-MAD, which also gave the vibrations, and relaxed with its cell in r²SCAN (our DFT code). The gap with vibrations is from one snapshot, so its difference from the gap at rest is noisy. A gap is at Γ. It passes over one filled level for every 20 anions, and up to as many empty ones that are spread over fewer than ten atoms. The optical permittivity is from r²SCAN in VASP.", "check_against_measurements": {"summary": "Barriers for holes were compared with 18 photoemission values from three groups, mostly of simple oxides on GaN. A change of insulator within one group's values was 0.63 eV off, against 1.03 eV for predicting no change, but among the metal oxides alone it was hardly better than predicting no change. Barriers for electrons failed the same check (1.6 eV off, no better than no change), and oxynitrides, the interface's own dipole and the other properties are unchecked.", "properties": {"barrier for holes": {"bar": "missed, with an error in a change of 0.63 eV, where 0.5 was allowed and predicting no change gives 1.03", "least_change_taken_as_resolved": "0.65 eV"}}, "failed": {"barrier for electrons": "an error in a change of 1.63 eV, against a bar of 0.50 and 1.60 for predicting no change"}}, "known_limit": "Against 12 measured cases on GaN and SiC, ten of this method's conduction edges were within about 0.8 eV, as often high as low. MgO's was about 3 eV too low, and that of an oxide of Al and Ti 1.5 eV too high. So a change in the barrier for electrons between insulators was no better than predicting none.", "caveats": ["By our own rule, a cell is partly crystallised if its cations' strongest Bragg peak is over half a perfect crystal's. Glassy ones have 0.15 to 0.4 of it, and some lie between.", "The hybrid's gaps of these glasses can miss those of real films by about 2 eV either way. Silica's is 9.9 eV against a measured 8.9 (Afanas'ev and Stesmans, 2000), and MgO's barriers on GaN are 2.3 eV for holes and 0.1 for electrons, against a measured 1.2 and 2.8 (Supardan and colleagues, 2019)."], "quench_ps": 13.8, "partly_crystallised": false, "density_g_cm3": 6.509, "optical_permittivity_zz": 3.831, "gap_ev": {"r2scan": 4.543, "hse06": 5.634, "dielectric_dependent_pbe0": 6.503, "dielectric_dependent_pbe0_with_vibrations": 6.174}, "cations": {"Ta": {"anions_around": 5.562, "median_bond_angstrom": 1.957}, "Y": {"anions_around": 7.25, "median_bond_angstrom": 2.336}}, "largest_force_left_ev_angstrom": 0.061, "structure_from_learned_potential": {"lattice_angstrom": [[11.19, 0.0, 0.0], [0.0, 11.19, 0.0], [0.0, 0.0, 11.19]], "sites_fractional": [["Ta", 0.2244, 0.2373, 0.8417], ["O", 0.2078, 0.8435, 0.9028], ["Ta", 0.7431, 0.5046, 0.8213], ["O", 0.443, 0.5729, 0.5033], ["O", 0.4852, 0.9282, 0.4267], ["O", 0.6519, 0.6132, 0.6605], ["Ta", 0.9749, 0.5395, 0.4421], ["Ta", 0.1297, 0.9947, 0.3092], ["Y", 0.0227, 0.456, 0.7687], ["Ta", 0.6127, 0.2312, 0.4206], ["Y", 0.405, 0.7421, 0.405], ["Y", 0.8543, 0.0102, 0.4252], ["Y", 0.0797, 0.9841, 0.9611], ["O", 0.876, 0.6001, 0.7545], ["O", 0.9664, 0.8873, 0.8179], ["O", 0.1672, 0.1614, 0.0176], ["O", 0.3169, 0.5028, 0.2369], ["O", 0.27, 0.3644, 0.4453], ["Ta", 0.5189, 0.668, 0.7626], ["O", 0.0182, 0.632, 0.3089], ["O", 0.546, 0.0052, 0.8041], ["O", 0.9698, 0.3961, 0.36], ["O", 0.0688, 0.4553, 0.5666], ["O", 0.3996, 0.5621, 0.7532], ["O", 0.0008, 0.6979, 0.5556], ["O", 0.3808, 0.2285, 0.9035], ["Ta", 0.3543, 0.3605, 0.2989], ["O", 0.4698, 0.7759, 0.8987], ["O", 0.7736, 0.9128, 0.6689], ["Y", 0.792, 0.1338, 0.123], ["O", 0.1333, 0.3669, 0.9304], ["O", 0.9447, 0.2617, 0.1081], ["O", 0.925, 0.171, 0.5433], ["O", 0.4501, 0.2738, 0.17], ["O", 0.2505, 0.8869, 0.4165], ["Ta", 0.1358, 0.7963, 0.5245], ["O", 0.1948, 0.1031, 0.4645], ["O", 0.7388, 0.471, 0.2231], ["O", 0.3992, 0.9804, 0.9909], ["O", 0.7139, 0.8522, 0.9078], ["Y", 0.0876, 0.2676, 0.4465], ["O", 0.7679, 0.1274, 0.7805], ["O", 0.3407, 0.7386, 0.2249], ["O", 0.8885, 0.0397, 0.9741], ["Ta", 0.1685, 0.6836, 0.913], ["O", 0.1549, 0.5977, 0.7699], ["O", 0.294, 0.047, 0.2677], ["Ta", 0.3565, 0.043, 0.4505], ["O", 0.2044, 0.8478, 0.6598], ["O", 0.2346, 0.334, 0.7088], ["Y", 0.3444, 0.1299, 0.1006], ["O", 0.6604, 0.3463, 0.523], ["O", 0.008, 0.1114, 0.314], ["O", 0.7667, 0.9783, 0.2506], ["O", 0.5317, 0.4965, 0.0873], ["O", 0.846, 0.4749, 0.9493], ["O", 0.5285, 0.3944, 0.3353], ["Ta", 0.5589, 0.9233, 0.9708], ["O", 0.2229, 0.6612, 0.4757], ["O", 0.1028, 0.931, 0.1593], ["O", 0.0154, 0.2363, 0.7755], ["O", 0.6436, 0.3703, 0.8013], ["Y", 0.8895, 0.5549, 0.1309], ["O", 0.6962, 0.2303, 0.2772], ["Y", 0.8192, 0.7235, 0.6158], ["Y", 0.1787, 0.6403, 0.1942], ["Y", 0.6218, 0.5313, 0.4538], ["O", 0.68, 0.0974, 0.4968], ["Ta", 0.6127, 0.3792, 0.164], ["O", 0.3966, 0.044, 0.6129], ["O", 0.846, 0.3853, 0.6945], ["Ta", 0.6988, 0.8143, 0.2684], ["O", 0.0446, 0.6775, 0.0219], ["Ta", 0.0953, 0.3152, 0.0945], ["Ta", 0.8762, 0.2248, 0.6932], ["O", 0.8068, 0.7254, 0.1911], ["O", 0.0744, 0.4738, 0.1376], ["Y", 0.3423, 0.9355, 0.78], ["O", 0.7499, 0.8343, 0.4364], ["O", 0.4783, 0.7999, 0.6603], ["O", 0.4439, 0.1885, 0.4098], ["O", 0.2836, 0.6223, 0.0126], ["O", 0.2113, 0.2777, 0.2227], ["O", 0.6768, 0.2854, 0.0406], ["Y", 0.4631, 0.6732, 0.092], ["O", 0.0277, 0.9034, 0.4265], ["O", 0.8162, 0.5747, 0.4757], ["O", 0.5831, 0.8399, 0.1238], ["Y", 0.2829, 0.5044, 0.5983], ["Y", 0.584, 0.2089, 0.8781], ["Ta", 0.8204, 0.9561, 0.8363], ["O", 0.6305, 0.6104, 0.8894], ["O", 0.6324, 0.0662, 0.0199], ["O", 0.5834, 0.693, 0.3198], ["O", 0.2008, 0.0744, 0.8056], ["Y", 0.587, 0.9554, 0.6054]]}, "structure_after_r2scan": {"lattice_angstrom": [[11.341, 0.183, -0.093], [0.183, 11.207, -0.165], [-0.093, -0.165, 10.728]], "sites_fractional": [["Ta", 0.2167, 0.215, 0.832], ["O", 0.2692, 0.8633, 0.9301], ["Ta", 0.7364, 0.4886, 0.8457], ["O", 0.4711, 0.5753, 0.5562], ["O", 0.4695, 0.9329, 0.4127], ["O", 0.6504, 0.7164, 0.627], ["Ta", 0.9828, 0.5569, 0.456], ["Ta", 0.1122, 0.9868, 0.3186], ["Y", 0.0082, 0.4637, 0.7841], ["Ta", 0.6004, 0.2268, 0.4239], ["Y", 0.3961, 0.7464, 0.413], ["Y", 0.8433, 0.0024, 0.4389], ["Y", 0.0875, 0.9355, 0.9647], ["O", 0.8599, 0.6045, 0.8199], ["O", 0.963, 0.8811, 0.8078], ["O", 0.1721, 0.1543, 0.0161], ["O", 0.3308, 0.5232, 0.2482], ["O", 0.2659, 0.3803, 0.4517], ["Ta", 0.5046, 0.6731, 0.7068], ["O", 0.0321, 0.6327, 0.3149], ["O", 0.5594, 0.9981, 0.7809], ["O", 0.9713, 0.4073, 0.3718], ["O", 0.0701, 0.47, 0.5825], ["O", 0.3602, 0.6144, 0.7683], ["O", 0.0046, 0.7067, 0.578], ["O", 0.3748, 0.1993, 0.883], ["Ta", 0.3491, 0.3742, 0.3045], ["O", 0.4918, 0.7901, 0.8666], ["O", 0.7996, 0.9388, 0.6471], ["Y", 0.8199, 0.1205, 0.1295], ["O", 0.1126, 0.343, 0.9138], ["O", 0.9456, 0.2815, 0.1298], ["O", 0.8762, 0.1891, 0.5118], ["O", 0.4497, 0.2828, 0.1627], ["O", 0.2441, 0.8925, 0.447], ["Ta", 0.1399, 0.7976, 0.5529], ["O", 0.1756, 0.1157, 0.4547], ["O", 0.7204, 0.4466, 0.2648], ["O", 0.4779, 0.0159, 0.0067], ["O", 0.7379, 0.8398, 0.8595], ["Y", 0.0699, 0.2752, 0.5113], ["O", 0.7768, 0.1411, 0.7696], ["O", 0.3304, 0.7529, 0.2287], ["O", 0.9268, 0.0515, 0.9692], ["Ta", 0.2288, 0.6984, 0.8783], ["O", 0.1466, 0.5843, 0.7742], ["O", 0.2703, 0.0362, 0.2599], ["Ta", 0.3454, 0.0502, 0.4457], ["O", 0.2021, 0.8196, 0.7097], ["O", 0.2182, 0.3118, 0.692], ["Y", 0.3471, 0.1267, 0.1067], ["O", 0.6775, 0.3369, 0.5328], ["O", 0.9772, 0.0803, 0.287], ["O", 0.7716, 0.9537, 0.2335], ["O", 0.551, 0.4897, 0.0758], ["O", 0.807, 0.4578, 0.9976], ["O", 0.5225, 0.3913, 0.3524], ["Ta", 0.5927, 0.8995, 0.9495], ["O", 0.2294, 0.663, 0.4992], ["O", 0.1002, 0.8819, 0.1803], ["O", 0.9749, 0.2733, 0.7035], ["O", 0.6673, 0.3368, 0.7925], ["Y", 0.8872, 0.4984, 0.1827], ["O", 0.6825, 0.2043, 0.2807], ["Y", 0.8381, 0.741, 0.6809], ["Y", 0.1657, 0.6721, 0.167], ["Y", 0.6444, 0.5368, 0.4442], ["O", 0.653, 0.0924, 0.5062], ["Ta", 0.6047, 0.3633, 0.1647], ["O", 0.3788, 0.0654, 0.6122], ["O", 0.8256, 0.4353, 0.6922], ["Ta", 0.7034, 0.8004, 0.2605], ["O", 0.0933, 0.7288, 0.9767], ["Ta", 0.0968, 0.3143, 0.0905], ["Ta", 0.811, 0.265, 0.6577], ["O", 0.8093, 0.6868, 0.2113], ["O", 0.0778, 0.4802, 0.1147], ["Y", 0.3592, 0.9518, 0.7772], ["O", 0.7274, 0.8416, 0.432], ["O", 0.4368, 0.8157, 0.6309], ["O", 0.4322, 0.1893, 0.3958], ["O", 0.3, 0.6188, 0.0106], ["O", 0.2244, 0.2904, 0.2109], ["O", 0.6748, 0.2567, 0.0484], ["Y", 0.4619, 0.6629, 0.1151], ["O", 0.0255, 0.9091, 0.4534], ["O", 0.8246, 0.5898, 0.4874], ["O", 0.6001, 0.8118, 0.1037], ["Y", 0.2681, 0.4997, 0.6241], ["Y", 0.5896, 0.1787, 0.8766], ["Ta", 0.829, 0.9817, 0.8323], ["O", 0.6007, 0.5854, 0.8307], ["O", 0.7068, 0.033, 0.9722], ["O", 0.5711, 0.6865, 0.314], ["O", 0.1814, 0.0616, 0.7854], ["Y", 0.5999, 0.9209, 0.5854]]}, "run_times": ["r²SCAN and HSE06 on the channel's crystal in our DFT code (8 atoms): 8 s on 16 vCPUs (Intel Xeon).", "melt, quench and vibrations of the glass with PET-MAD, 6 runs (96 atoms): 1,339 to 1,531 s each on 4 vCPUs (AMD EPYC).", "r²SCAN relaxation of the glass in our DFT code, 6 runs (96 atoms): 94 to 526 s each on 16 vCPUs (AMD EPYC, Intel Xeon).", "levels of the glass in our DFT code, once with HSE06 and twice with dielectric-dependent PBE0, 6 runs (96 atoms): 187 to 313 s each on 16 vCPUs (AMD EPYC, Intel Xeon).", "melt and quench of the insulator on the channel with PET-MAD, 10 runs (270 atoms): 645 to 1,367 s each on 16 vCPUs (AMD EPYC, Intel Xeon).", "r²SCAN relaxation of the stack in our DFT code, 10 runs (366 atoms): 173 to 616 s each on 16 vCPUs (AMD EPYC, Intel Xeon)."]}